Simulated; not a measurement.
{"reaction": "[Pb(C₅H₇O₂)(H₂O)₃]⁺ ⇌ [Pb(C₅H₇O₂)(OH)] + 2 H₂O + H⁺", "what": "Loss of a proton from Pb(II) with 1 × acetylacetonate, at a net charge of +1", "ligand": {"name": "acetylacetonate", "as_a_neutral_molecule": "C₅H₈O₂", "SMILES_without_its_movable_protons,_and_with_its_donors_numbered": "CC(=[O:1])[CH-:3]C(C)=[O:2]"}, "about": "An equilibrium in water at 25 °C and infinite dilution, of the sort that decides what wet etches, cleans and polishes dissolve and keep in solution. A complex here has one central atom, and is given in its lowest form found, with whatever number of bound waters that has. Ions and ligands are crossed to fill series, so many of these species would really precipitate, polymerise or react further, or form too slowly to be seen, and none of that is considered.", "series": ["Loss of a proton from M(II) with 1 × acetylacetonate, at a net charge of +1", "Loss of a proton from Pb(II) with 1 × L, at a net charge of +1", "Loss of a proton from Pb(II) with n × acetylacetonate, at a net charge of +2 − n", "Loss of a proton from Pb(II) with 1 × acetylacetonate, at a net charge of q"], "method": {"solvent": "There are two models of the water, both inside a continuum. The fuller one gives each solute 12 explicit outer waters, beyond any that are bound to its centre. The other has no outer waters. The continuum has no hydrogen bonds, and hydrates small or highly charged ions too weakly, so without outer waters a reaction that neutralises charge is often too favourable by many powers of ten.", "structures": "The learned potential OrbMol-v2, with a cheap continuum and corrections from DFT, searched the number of bound waters, the donors, the protons' places, the shape and the conformation. The lowest forms were then relaxed in B3LYP-D4 by PySCF, in C-PCM water with SMD's radii, with def2-SVP on H to F, def2-TZVP on heavier atoms (less the main groups' f functions), and diffuse functions on N, chalcogens and halogens. They were ranked by their free energy in ωB97M-V, the main method, less 8 kJ/mol for each bound water, which is our estimate of its gain from outer waters. The lowest was given outer waters, as were any close second and any likely form with one or two more bound waters, which may last only among outer ones. The lowest of those was then taken, by that method and the potential's vibrations, or by DFT's own where those were in doubt. It's used in every method. The model with no outer waters uses the form from which that cluster was begun, which needn't be its own lowest. Except under its clusters, a species is described below as it is with no outer waters.", "outer_waters": "The learned potential searched about 250 arrangements of the outer waters on that form, and B3LYP-D4 relaxed the whole of the likeliest cluster in which the solute keeps its protons and ligands. Its vibrations are from one-sided differences of DFT's forces, less the potential's estimate of their anharmonic error. A solute X has the chemical potential of X(H₂O)₁₂, less that of (H₂O)₁₂ at a twelfth of the liquid's concentration. One minimum so stands for the liquid's many arrangements. Bound waters may come off as it relaxes, which leaves more than 12 outer ones, and those further ones are subtracted at water's own chemical potential. The solute's conformation isn't searched again among the waters, so it may keep an inner hydrogen bond that they would really open. A free ligand, or an ion with only water's ligands, usually has the mean of two or three independent searches. Any CCSD(T) value with outer waters is ωB97M-V's, plus what CCSD(T) changes in the reaction without them, in which each proton is for this counted as H₃O⁺ less H₂O. There is none if a species has another form among the waters.", "free_energies": "All methods share the terms for nuclear motion: a rigid rotor with B3LYP-D4's unscaled harmonic vibrations, from differences of its forces, with Grimme's free-rotor entropy for modes under about 100 cm⁻¹. Small imaginary wavenumbers, which waters' nearly free turns often give, count as real. The terms include the spin's multiplicity and the symmetry number, which for a complex and its clusters is that of its donors on the nearest ideal polyhedron, halved if it's chiral and its ligand isn't. A linear complex has the whole molecule's, if that is larger. Other forms, conformers and orbital degeneracy aren't counted. Solutes are at 1 mol/L, and water is the pure liquid.", "energies": "Final energies are single points by PySCF, in the def2-TZVPD basis with density fitting, in SMD's continuum of water at 25 °C, with SMD18's radii for Br and I and at least 2 Å for each metal. Elements past Kr have def2's scalar-relativistic core potentials, and there is no other relativity, no spin–orbit coupling and no counterpoise correction. The second continuum is C-PCM, with 1.2 times the van der Waals radii (1.32 Å for H, and at least 2.4 Å for metals) and no surface tensions. The values in a vacuum are on the same structures. There most ions with two or more negative charges don't bind their last electrons, which only the basis holds in. CCSD(T) is a composite estimate of its basis limit in a vacuum, with ωB97M-V's solvation energy added: Hartree–Fock in quadruple zeta, MP2's correlation extrapolated from triple and quadruple zeta (both by PySCF), and Psi4's DLPNO-CCSD(T) less its local MP2 in triple zeta, with its normal cut-offs, but for a tight one on pairs and looser ones on triples. The bases are jun-cc-pV(n+d)Z for H, B to F and Al to Cl, cc-pwCVnZ for the d block, and aug-cc-pwCVnZ less its highest diffuse shell for the heavier p block, with core potentials from Cu on. The d block's outer cores and the heavier p block's d shells are correlated, and other cores are frozen. On 14 small reactions of ours, the local approximation was 0.014 eV (0.6% of their mean size) from canonical CCSD(T) on average, and at most 0.04 eV (3%), and bound every complex a little too weakly.", "water": "With outer waters, a water molecule's chemical potential is the step from (H₂O)₁₂ to (H₂O)₁₃, by the means of about 16 searches of each. Without them, it's that of one molecule in the continuum, at 55.34 mol/L.", "protons": "With outer waters, the proton's chemical potential is calculated, as the step from (H₂O)₁₂ to H⁺(H₂O)₁₂. Without them it isn't calculated: its hydration free energy is −1112.5 kJ/mol, which Tissandier and colleagues derived from measurements (as given by Kelly, Cramer and Truhlar, J. Phys. Chem. B 111, 408).", "properties": "Charges, spins and Wiberg's bond orders are of ωB97M-V's orbitals in SMD, in intrinsic atomic orbitals that are built on the free atoms' Hartree–Fock orbitals. The frontier levels are that calculation's too, where the lowest empty one is often a diffuse state, and the dipole is about the centre of mass.", "tests": "Of 464 species that were searched again with twice the starts, 13 came out over 14 kJ/mol lower with outer waters, which is 2.5 powers of ten in a constant, and 13 as much higher. The largest fall was 25 kJ/mol. Of 925 searches of outer waters on ions that had several, 1 ended over 25 kJ/mol above their middle one, or the lower of two. Such a stray is left out, but wouldn't be noticed in a complex with a ligand, which nearly always has only one. In 189 reactions with no outer waters, ωB97M-V/def2-QZVPPD was 2.9 kJ/mol from the main method on average (4.2% of their free energies' mean size). In 189 reactions with no outer waters, ωB97M-V by Psi4 was 0.9 kJ/mol from the main method on average (1.3% of their free energies' mean size).", "runs": "The runs below include those on rival forms, whose warnings needn't apply to the forms that are used."}, "results": [{"model": "with 12 outer waters", "equation": "[Pb(C₅H₇O₂)(H₂O)₃]⁺ ⇌ [Pb(C₅H₇O₂)(OH)] + 2 H₂O + H⁺", "known_error": "Against 183 pKa values of complexes and oxoacids that were measured, or follow from measured constants, ωB97M-V's values with 12 outer waters were 1.6 powers of ten off on average (26% of their mean size), with a mean error of −0.3. The other methods' average misses were: PBE0-D3(BJ) 2.2, r²SCAN-D4 2.6, CCSD(T) 2.1 (on 81). Between like-charged cases that differ only in the ion or the ligand, the 1548 changes were off by 55% of their measured mean size, and 90% of the 1221 of a power of ten or more had the right sign. Within one oxidation state, the 563 changes were off by 80% of their measured mean size, and 85% of the 362 of a power of ten or more had the right sign. The check of ωB97M-V, whose marks were 2 powers of ten, 50% and 85%, was missed. For the 50 with this case's charges, the mean error was −0.1, with a standard deviation of 2.5. For the 4 with this ion, the mean error was −1.1. Too few have this ligand to give an error for those.", "scatter": "Independent searches of one solute's outer waters scatter by about 6 kJ/mol, which here is a standard deviation of about 1.4 in the value.", "pKa": {"ωB97M-V": 9.2, "PBE0-D3(BJ)": 7.4, "r²SCAN-D4": 6.5, "CCSD(T)": 8.2}, "agreement": "The 4 methods agree in sign, and span 2.7, or 29% of ωB97M-V's value. They share the structures and the model of the water, whose errors aren't in that spread."}, {"model": "with no outer waters", "equation": "[Pb(C₅H₇O₂)(H₂O)₃]⁺ ⇌ [Pb(C₅H₇O₂)(OH)] + 2 H₂O + H⁺", "known_error": "Against 184 pKa values of complexes and oxoacids that were measured, or follow from measured constants, ωB97M-V's values with no outer waters were 3.7 powers of ten off on average (61% of their mean size), with a mean error of −1.6. The other methods' average misses were: PBE0-D3(BJ) 3.7, r²SCAN-D4 3.6, LC-ωPBE-D3(BJ) 3.8, CCSD(T) 4.3 (on 98). Between like-charged cases that differ only in the ion or the ligand, the 1583 changes were off by 91% of their measured mean size, and 87% of the 1256 of a power of ten or more had the right sign. Within one oxidation state, the 564 changes were off by 118% of their measured mean size, and 85% of the 363 of a power of ten or more had the right sign. The check of ωB97M-V, whose marks were 2 powers of ten, 50% and 85%, was missed. For the 50 with this case's charges, the mean error was −2.6, with a standard deviation of 3.1. For the 4 with this ion, the mean error was −1.7. Too few have this ligand to give an error for those.", "pKa": {"ωB97M-V": 5.8, "PBE0-D3(BJ)": 8.2, "r²SCAN-D4": 7.5, "LC-ωPBE-D3(BJ)": 7.6, "CCSD(T)": 6.5}, "agreement": "The 5 methods agree in sign, and span 2.4, or 41% of ωB97M-V's value. They share the structures and the model of the water, whose errors aren't in that spread.", "in_another_continuum": {"ωB97M-V in C-PCM": 5.9}}], "free_energy's_parts_kJ_per_mol": {"ωB97M-V energy in a vacuum": 1104.9, "ωB97M-V SMD solvation": 137.9, "the protons' cited hydration": -1112.5, "B3LYP-D4 nuclear motion, with spin and symmetry": -96.9, "total with no outer waters": 33.4, "ωB97M-V change to the model with outer waters": 19.0, "total with 12 outer waters": 52.4}, "species": [{"species": "[Pb(C₅H₇O₂)(H₂O)₃]⁺", "spin": "singlet", "coordination_number": 5, "shape": "irregular, and nearest to square pyramidal", "bonds_to_the_centre": [{"donor": "carbonyl O of C₅H₇O₂", "B3LYP-D4_lengths_Å": [2.355, 2.368], "ωB97M-V_bond_orders": [0.35, 0.34]}, {"donor": "H₂O", "B3LYP-D4_lengths_Å": [2.627, 2.647, 2.84], "ωB97M-V_bond_orders": [0.2, 0.19, 0.13]}], "ωB97M-V_charges_e": {"Pb": 1.3, "C₅H₇O₂": -0.55, "H₂O, on average": 0.08}, "most_positive_proton": {"on": "O", "ωB97M-V_charge_e": 0.425, "B3LYP-D4_bond_length_Å": 0.971}, "ωB97M-V_levels_eV": {"highest filled": -8.874, "lowest empty": 0.635}, "ωB97M-V_dipole_D": 2.67, "ωB97M-V_SMD_solvation_energy_kJ_per_mol": -287.1, "CCSD_T1_diagnostic": 0.015, "B3LYP-D4_zero_point_energy_kJ_per_mol": 475.6, "symmetry_number": 1, "searched": {"relaxations by the learned potential": 220, "constitutions ranked by DFT": 32, "forms that DFT began to relax": 9}, "other_forms": [{"form": "[Pb(C₅H₇O₂)(H₂O)₂]⁺", "spin": "singlet", "shape": "seesaw", "donors": {"carbonyl O of C₅H₇O₂": 2, "H₂O": 2}, "free_energy_above_it_with_no_outer_waters_kJ_per_mol": {"ωB97M-V": -6.9, "PBE0-D3(BJ)": -6.7, "r²SCAN-D4": -4.0, "LC-ωPBE-D3(BJ)": -9.1}}, {"form": "[Pb(C₅H₇O₂)]⁺", "spin": "singlet", "shape": "bent", "donors": {"carbonyl O of C₅H₇O₂": 2}, "free_energy_above_it_with_no_outer_waters_kJ_per_mol": {"ωB97M-V": 6.5, "PBE0-D3(BJ)": 5.2, "r²SCAN-D4": 17.5, "LC-ωPBE-D3(BJ)": -0.4}}], "B3LYP-D4_harmonic_wavenumbers_cm⁻¹": "4i 32 48 54 60 71 80 95 108 110 116 128 157 168 170 176 179 209 234 247 295 341 343 388 398 415 420 546 562 572 663 675 815 945 956 1024 1028 1035 1036 1226 1277 1353 1356 1376 1422 1424 1430 1442 1550 1570 1570 1577 1592 3034 3034 3109 3109 3155 3155 3216 3651 3750 3752 3817 3829 3831", "B3LYP-D4_atoms_Å": "Pb 0.000 0.000 0.000; C -4.161 -1.104 -1.858; C -2.660 -0.972 -1.778; O -2.199 -0.593 -0.649; C -1.893 -1.276 -2.923; C -0.492 -1.270 -3.049; C 0.127 -1.693 -4.357; O 0.341 -0.937 -2.133; H -4.500 -1.829 -1.100; H -4.505 -1.426 -2.849; H -4.622 -0.135 -1.607; H -2.451 -1.585 -3.807; H 0.747 -0.869 -4.746; H 0.800 -2.548 -4.177; H -0.623 -1.972 -5.108; O -0.447 1.971 -1.710; O 2.681 -0.308 -0.883; O 0.154 -2.575 0.492; H -0.978 2.679 -1.311; H -1.001 1.620 -2.427; H 3.088 0.543 -1.107; H 2.249 -0.606 -1.706; H 0.906 -2.796 1.065; H 0.343 -3.023 -0.349", "its_clusters_with_outer_waters": [{"hydrogen_bonds_given_to_the_outer_waters": 6, "hydrogen_bonds_taken_from_them": 5, "ωB97M-V_charge_on_them_e": 0.11, "B3LYP-D4_bonds_to_the_centre_Å": {"carbonyl O of C₅H₇O₂": [2.38, 2.422], "H₂O": [2.633, 2.702, 2.775]}, "ωB97M-V_chemical_potential_less_that_with_no_outer_waters_kJ_per_mol": 0.7}], "the_first_cluster's_B3LYP-D4_atoms_Å": "Pb 0.000 0.000 0.000; C -4.190 -2.187 -0.511; C -2.784 -1.778 -0.866; O -2.240 -0.916 -0.095; C -2.179 -2.340 -2.009; C -0.922 -2.027 -2.553; C -0.497 -2.686 -3.840; O -0.076 -1.200 -2.054; H -4.219 -2.515 0.539; H -4.573 -2.984 -1.160; H -4.848 -1.306 -0.595; H -2.772 -3.070 -2.558; H -0.342 -1.909 -4.607; H 0.473 -3.187 -3.688; H -1.234 -3.412 -4.205; O -1.227 2.085 -1.204; O 2.657 -0.568 -0.563; O 0.117 -2.195 1.449; H -1.049 2.727 -0.477; H -2.211 2.004 -1.249; H 3.119 0.159 -0.083; H 2.722 -0.390 -1.525; H 0.058 -1.718 2.318; H 1.058 -2.488 1.379; O -1.308 1.635 2.732; H -0.923 2.313 2.131; H -2.153 1.361 2.307; O 2.132 3.252 -0.029; H 2.636 2.543 0.430; H 1.912 2.899 -0.924; O -1.626 -4.307 1.102; H -1.005 -3.555 1.250; H -1.469 -4.904 1.847; O 0.097 -0.529 3.578; H -0.402 0.272 3.274; H -0.229 -0.739 4.483; O 1.239 2.426 -2.516; H 0.312 2.268 -2.240; H 1.564 1.554 -2.833; O 2.088 -0.137 -3.211; H 2.380 -0.491 -4.064; H 1.269 -0.636 -2.957; O 2.808 -0.526 3.086; H 2.888 -1.333 2.536; H 1.846 -0.475 3.307; O -3.965 1.858 -1.102; H -4.402 2.722 -1.122; H -4.004 1.567 -0.161; O 2.799 -2.615 1.164; H 3.303 -3.414 0.953; H 2.881 -2.005 0.390; O -3.605 0.775 1.421; H -4.321 0.381 1.941; H -3.168 0.023 0.936; O 3.601 1.269 1.231; H 3.315 0.675 1.978; H 4.541 1.451 1.377; O -0.338 3.539 0.958; H -0.506 4.474 1.146; H 0.613 3.481 0.659; O -0.752 -1.196 6.129; H -1.682 -1.471 6.157; H -0.703 -0.449 6.748"}, {"species": "[Pb(C₅H₇O₂)(OH)]", "spin": "singlet", "coordination_number": 3, "shape": "distorted trigonal pyramidal", "bonds_to_the_centre": [{"donor": "carbonyl O of C₅H₇O₂", "B3LYP-D4_lengths_Å": [2.362, 2.363], "ωB97M-V_bond_orders": [0.35, 0.35]}, {"donor": "OH", "B3LYP-D4_lengths_Å": [2.235], "ωB97M-V_bond_orders": [0.58]}], "ωB97M-V_charges_e": {"Pb": 1.26, "C₅H₇O₂": -0.59, "OH": -0.67}, "most_positive_proton": {"on": "O", "ωB97M-V_charge_e": 0.363, "B3LYP-D4_bond_length_Å": 0.97}, "ωB97M-V_levels_eV": {"highest filled": -8.759, "lowest empty": 0.717}, "ωB97M-V_dipole_D": 4.8, "ωB97M-V_SMD_solvation_energy_kJ_per_mol": -87.6, "CCSD_T1_diagnostic": 0.0176, "B3LYP-D4_zero_point_energy_kJ_per_mol": 320.8, "symmetry_number": 1, "searched": {"relaxations by the learned potential": 220, "constitutions ranked by DFT": 31, "forms that DFT began to relax": 9}, "B3LYP-D4_harmonic_wavenumbers_cm⁻¹": "49 66 84 101 114 130 155 168 169 199 229 378 400 410 548 573 660 662 677 811 944 954 1025 1028 1033 1036 1225 1274 1354 1357 1374 1423 1424 1430 1442 1549 1589 3033 3033 3108 3108 3154 3154 3214 3782", "B3LYP-D4_atoms_Å": "Pb 0.000 0.000 0.000; C 2.689 0.310 -3.800; C 1.563 -0.185 -2.927; O 1.643 0.140 -1.691; C 0.540 -0.956 -3.515; C -0.554 -1.573 -2.875; C -1.483 -2.431 -3.698; O -0.843 -1.488 -1.631; H 3.647 -0.061 -3.400; H 2.724 1.411 -3.753; H 2.585 -0.007 -4.846; H 0.631 -1.135 -4.586; H -1.495 -3.452 -3.283; H -1.194 -2.473 -4.756; H -2.509 -2.037 -3.613; O -1.113 1.652 -1.015; H -1.064 1.527 -1.976", "forms_compared_with_outer_waters": {"about": "Each is from its own search, and as DFT left it. Their free energies are by ωB97M-V and the learned potential's vibrations, and are unsure by about 10 kJ/mol. ", "forms": [{"form": "[Pb(C₅H₇O₂)(OH)]", "spin": "singlet", "shape": "trigonal pyramidal", "donors": {"carbonyl O of C₅H₇O₂": 2, "OH": 1}, "free_energy_kJ_per_mol": 0}, {"form": "[Pb(C₅H₇O₂)(OH)(H₂O)]", "spin": "singlet", "shape": "seesaw", "donors": {"carbonyl O of C₅H₇O₂": 2, "OH": 1, "H₂O": 1}, "free_energy_kJ_per_mol": 2}]}, "its_clusters_with_outer_waters": [{"hydrogen_bonds_given_to_the_outer_waters": 1, "hydrogen_bonds_taken_from_them": 4, "ωB97M-V_charge_on_them_e": -0.3, "B3LYP-D4_bonds_to_the_centre_Å": {"carbonyl O of C₅H₇O₂": [2.359, 2.376], "OH": [2.252]}, "ωB97M-V_chemical_potential_less_that_with_no_outer_waters_kJ_per_mol": -5.4}], "the_first_cluster's_B3LYP-D4_atoms_Å": "Pb 0.000 0.000 0.000; C 2.901 2.222 -2.938; C 1.853 1.232 -2.503; O 1.697 1.112 -1.236; C 1.137 0.521 -3.486; C 0.172 -0.485 -3.295; C -0.457 -1.134 -4.500; O -0.234 -0.923 -2.159; H 3.863 1.959 -2.470; H 2.624 3.222 -2.570; H 3.020 2.256 -4.028; H 1.383 0.756 -4.521; H -0.353 -2.228 -4.423; H -0.017 -0.785 -5.443; H -1.536 -0.910 -4.499; O -1.444 1.587 -0.682; H -1.617 1.609 -1.644; O -3.401 4.430 0.406; H -3.588 3.485 0.627; H -3.973 4.954 0.987; O 3.704 5.125 -0.663; H 3.053 4.500 -0.257; H 3.923 5.747 0.046; O 1.906 3.344 0.411; H 1.003 3.703 0.258; H 1.940 2.551 -0.171; O -3.737 1.658 0.562; H -2.860 1.630 0.059; H -4.424 1.592 -0.138; O -2.195 2.364 -3.395; H -1.390 2.930 -3.394; H -2.893 2.950 -3.015; O -0.664 4.051 -0.348; H -0.949 3.085 -0.449; H -1.470 4.479 0.001; O -0.091 4.162 -3.034; H -0.315 5.021 -3.421; H -0.290 4.255 -2.069; O -5.473 1.512 -1.640; H -4.972 0.927 -2.272; H -6.403 1.247 -1.696; O -4.217 3.917 -2.259; H -4.794 3.145 -2.062; H -3.921 4.218 -1.372; O -2.792 -1.881 -1.749; H -2.950 -1.610 -0.814; H -1.854 -1.645 -1.929; O -3.881 0.101 -3.298; H -3.167 0.765 -3.384; H -3.496 -0.624 -2.742; O -3.371 -1.090 0.868; H -2.625 -1.213 1.475; H -3.528 -0.115 0.854"}], "run_times": ["a search by a learned potential (OrbMol-v2, with a cheap continuum), with single points and forces by B3LYP-D4 in C-PCM water in PySCF, 2 runs (32 to 33 atoms): 521 to 696 s each on 16 vCPUs (Intel Xeon).", "relaxation of the likeliest forms by B3LYP-D4 in C-PCM water, in PySCF, 2 runs (29 to 30 atoms): 1,280 to 1,553 s each on 8 vCPUs (AMD EPYC, Intel Xeon).", "a search by a learned potential (OrbMol-v2, with a cheap continuum), with single points by B3LYP-D4 in C-PCM water in PySCF (3 atoms): 18 s on 8 vCPUs (AMD EPYC).", "relaxation of the likeliest forms by B3LYP-D4 in C-PCM water, in PySCF (3 atoms): 17 s on 4 vCPUs (AMD EPYC).", "vibrations by B3LYP-D4 in C-PCM water, in PySCF (3 atoms): 5 s on 4 vCPUs (AMD EPYC).", "def2-TZVPD single points in PySCF, in four functionals in SMD water, and in ωB97M-V also in C-PCM and a vacuum, 9 runs (3 to 24 atoms): 11 to 1,256 s each on 4 vCPUs (AMD EPYC, Intel Xeon).", "vibrations by B3LYP-D4 in C-PCM water, in PySCF, 4 runs (15 to 24 atoms): 129 to 606 s each on 16 vCPUs (AMD EPYC, Intel Xeon).", "a search for forms with more bound waters by a learned potential (OrbMol-v2, with a cheap continuum), with single points by B3LYP-D4 in C-PCM water in PySCF, 2 runs (23 to 30 atoms): 107 to 203 s each on 8 vCPUs (AMD EPYC).", "a search of outer waters by a learned potential (OrbMol-v2, with a cheap continuum), 5 runs (53 to 63 atoms): 835 to 1,663 s each on 32 vCPUs (AMD EPYC, Intel Xeon).", "relaxation with outer waters by B3LYP-D4 in C-PCM water, in PySCF, 5 runs (53 to 63 atoms): 775 to 2,272 s each on 16 vCPUs (AMD EPYC).", "def2-TZVPD single points in PySCF, in three functionals in SMD water, 4 runs (56 to 63 atoms): 910 to 1,270 s each on 32 vCPUs (AMD EPYC, Intel Xeon).", "vibrations with outer waters by B3LYP-D4 in C-PCM water, in PySCF, 10 runs (53 to 63 atoms): 1,410 to 4,841 s each on 32 vCPUs (AMD EPYC, Intel Xeon).", "def2-TZVPD single points in PySCF, in three functionals in SMD water (53 atoms): 1,836 s on 16 vCPUs (AMD EPYC)."]}